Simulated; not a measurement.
{"material": "WB", "structure_type": "space group I4_1/amd", "space_group": "I4_1/amd (141)", "method": "Plane-wave PAW DFT, on a perfect, fully ordered crystal. r²SCAN, PBEsol and RPBE each relaxed it at 0 K within its space group, and searched its primitive cell for a lower electronic or magnetic state. Each keeps its own lattice. The main method is r²SCAN, whose lattice and moments any further method takes, with no such search. Spin–orbit coupling is left out unless it's named. The linearised Boltzmann equation was solved with harmonic phonons and their couplings from density-functional perturbation theory. It leaves out thermal expansion, anharmonicity, defects, and scattering by other electrons or by spins. A mean resistivity is that of the mean conductivity. A mean free path is the Fermi surface's ρλ over the resistivity, unless it's weighted by the current.", "lab_check": "This method missed its lab check. At room temperature the main method differed from the measured phonon-limited resistivities of 10 compounds by a factor of 1.6 on average (7 too low). Studies of one compound can differ by 70%. It differed from 16 less certain values, most of which include defects' resistance, by a factor of 1.9 on average (15 too low).", "conventional_cell_by_method": {"r²SCAN": {"a_A": 3.1287, "c_A": 16.8977}, "PBEsol": {"a_A": 3.1196, "c_A": 16.8646}, "RPBE": {"a_A": 3.1558, "c_A": 17.0566}}, "primitive_cell_in_r²SCAN": {"vectors_A": [[-1.5644, 1.5644, 8.4488], [1.5644, -1.5644, 8.4488], [1.5644, 1.5644, -8.4488]], "fractional_sites": [["W", 0.1969, 0.1969, 0.0], ["W", 0.9469, 0.4469, 0.5], ["W", 0.5531, 0.0531, 0.5], ["W", 0.8031, 0.8031, 0.0], ["B", 0.3438, 0.3438, 0.0], ["B", 0.0938, 0.5938, 0.5], ["B", 0.4062, 0.9062, 0.5], ["B", 0.6562, 0.6562, 0.0]]}, "by_method": {"r²SCAN": {"resistivity_uohm_cm": {"295 K": {"along a": 13.3, "along c": 18.3, "mean": 14.6}, "373 K": {"along a": 17.6, "along c": 24.4, "mean": 19.4}, "673 K": {"along a": 33.9, "along c": 47.7, "mean": 37.5}}, "at_295_K": {"mean_free_path_nm": {"along a": 6.95, "along c": 7.8}, "current_weighted_mean_free_path_nm": {"along a": 7.61, "along c": 8.18}}, "on_the_0_K_Fermi_surface": {"electron_phonon_coupling": 0.465, "transport_coupling": {"along a": 0.529, "along c": 0.447}, "log_mean_phonon_meV": 24.6, "squared_plasma_energy_eV2": {"along a": 39.9, "along c": 24.6}}}, "PBEsol": {"resistivity_uohm_cm": {"295 K": {"along a": 13.7, "along c": 18.7, "mean": 15.1}, "373 K": {"along a": 18.2, "along c": 24.9, "mean": 20.0}, "673 K": {"along a": 34.8, "along c": 48.6, "mean": 38.5}}, "at_295_K": {"mean_free_path_nm": {"along a": 6.71, "along c": 7.45}, "current_weighted_mean_free_path_nm": {"along a": 7.34, "along c": 7.86}}, "on_the_0_K_Fermi_surface": {"electron_phonon_coupling": 0.456, "transport_coupling": {"along a": 0.52, "along c": 0.439}, "log_mean_phonon_meV": 24.2, "squared_plasma_energy_eV2": {"along a": 38.3, "along c": 23.8}}}, "RPBE": {"resistivity_uohm_cm": {"295 K": {"along a": 15.4, "along c": 21.1, "mean": 16.9}, "373 K": {"along a": 20.3, "along c": 28.1, "mean": 22.4}, "673 K": {"along a": 38.7, "along c": 54.6, "mean": 42.9}}, "at_295_K": {"mean_free_path_nm": {"along a": 6.11, "along c": 6.79}, "current_weighted_mean_free_path_nm": {"along a": 6.69, "along c": 7.15}}, "on_the_0_K_Fermi_surface": {"electron_phonon_coupling": 0.478, "transport_coupling": {"along a": 0.547, "along c": 0.459}, "log_mean_phonon_meV": 23.0, "squared_plasma_energy_eV2": {"along a": 36.2, "along c": 22.3}}}, "r²SCAN with spin–orbit coupling": {"resistivity_uohm_cm": {"295 K": {"along a": 14.5, "along c": 20.5, "mean": 16.0}, "373 K": {"along a": 19.1, "along c": 27.3, "mean": 21.3}, "673 K": {"along a": 36.6, "along c": 53.5, "mean": 40.9}}, "at_295_K": {"mean_free_path_nm": {"along a": 6.63, "along c": 7.15}, "current_weighted_mean_free_path_nm": {"along a": 7.34, "along c": 7.65}}, "on_the_0_K_Fermi_surface": {"electron_phonon_coupling": 0.471, "transport_coupling": {"along a": 0.546, "along c": 0.458}, "log_mean_phonon_meV": 24.6, "squared_plasma_energy_eV2": {"along a": 37.9, "along c": 22.6}}}}, "mean_resistivity_at_295_K": {"range_across_methods_as_percent_of_their_mean": 15.0, "over_copper's_in_the_same_functional": {"r²SCAN": 8.82, "PBEsol": 9.29, "RPBE": 9.07, "r²SCAN with spin–orbit coupling": 9.68}}, "convergence_in_r²SCAN_at_295_K": {"meshes": {"electrons": [25, 25, 25], "phonons": [5, 5, 5], "scattering": [20, 20, 20]}, "compared_with": "only a scattering mesh of half the divisions", "largest_change_of_the_resistivity_along_an_axis_percent": -0.5}, "run_times": ["r²SCAN relaxation of the crystal, with a search for lower electronic states, in the DFT code (8 atoms): 356 s on 32 vCPUs (AMD EPYC).", "PBEsol relaxation of the crystal, with a search for lower electronic states, in the DFT code (8 atoms): 422 s on 32 vCPUs (Intel Xeon).", "relaxation of the crystal, with no result as it ran out of memory: 612 s on 32 vCPUs (AMD EPYC 9755).", "RPBE relaxation of the crystal, with a search for lower electronic states, in the DFT code (8 atoms): 47 s on one H100.", "r²SCAN phonons and phonon-limited resistivity, in the DFT code, 2 runs (8 atoms): 10,900 to 22,429 s each on 32 vCPUs (Intel Xeon).", "PBEsol phonons and phonon-limited resistivity, in the DFT code, 2 runs (8 atoms): 3,680 to 11,130 s each on 32 vCPUs (AMD EPYC, AMD EPYC 9755).", "RPBE phonons and phonon-limited resistivity, in the DFT code (8 atoms): 210 s on one H100.", "phonons and phonon-limited resistivity in the DFT code, with no result as it passed its time limit, 2 runs: 43,204 s each on 32 vCPUs (AMD EPYC, Intel Xeon).", "r²SCAN with spin–orbit coupling phonons and phonon-limited resistivity, in the DFT code, 2 runs (8 atoms): 3,547 to 3,644 s each on one H100.", "RPBE phonons and phonon-limited resistivity, in the DFT code (8 atoms): 9,667 s on 32 vCPUs (Intel Xeon)."]}